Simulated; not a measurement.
{"formula": "MgAg6Ge", "space_group": "P4/mmm", "property": "electric field gradients and quadrupole couplings", "method": {"name": "r²SCAN", "program": "dft", "known_error": "In our tests on 74 crystals, 83 quadrupole couplings of various elements lay typically 10% from the measured ones, and within 25% four times in five, though small ones can be far off."}, "notes": ["The gradients are for atoms at rest. Vzz is the tensor's principal value of largest size. A coupling is the size of eQVzz/h, for the isotope's tabulated quadrupole moment Q (Stone, IAEA, INDC(NDS)-0833, 2021). A site's number counts its element's sites in the structure's order."], "caution": "Some of these results are doubtful; see the notes after them.", "structure": {"cell": {"a": 5.772, "c": 4.179}, "sites": [["Mg", "1a", 0, 0, 0], ["Ag", "2f", 0, 0.5, 0], ["Ag", "4k", 0.2495, 0.2495, 0.5], ["Ge", "1c", 0.5, 0.5, 0]], "relaxed_in": "r²SCAN", "starting_structure": "a calculated one from the Alexandria database"}, "values": {"sites": {"Mg": {"Vzz_1e21_V_per_m2": -0.51, "asymmetry": 0.0, "Vzz_axis": "along c", "isotope": "25Mg", "quadrupole_coupling_size_MHz": 2.48, "highest_NQR_line_MHz": 0.743}, "Ag1": {"Vzz_1e21_V_per_m2": 4.9, "asymmetry": 0.89}, "Ag2": {"Vzz_1e21_V_per_m2": -3.01, "asymmetry": 0.35}, "Ge": {"Vzz_1e21_V_per_m2": -1.86, "asymmetry": 0.0, "isotope": "73Ge", "quadrupole_coupling_size_MHz": 8.82, "highest_NQR_line_MHz": 1.47}}}, "ground_state": {"method": "r²SCAN", "program": "dft", "energy_above_hull_meV_per_atom": 83, "magnetic_order": "none"}, "notes_on_the_results": {"notes": ["At Ag1, Ag2 and Ge, a coarser mesh of k-points may change the gradient by up to a quarter, or by 0.04 × 10²¹ V/m² where it is small.", "Where the asymmetry is near 1, Vzz's sign and axis say little."]}, "run_times": {"this_property": ["r²SCAN single point with electric field gradients (8 atoms, 2,744 k-points): 15 s on 16 vCPUs (AMD EPYC).", "r²SCAN single point with electric field gradients (8 atoms, 1,280 k-points): 28 s on 4 vCPUs (AMD EPYC).", "Together these used 5.9 vCPU-minutes."]}}